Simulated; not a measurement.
{"film": "amorphous In–Ga–Zn oxide (In:Ga:Zn = 3:1:1)", "defect": "an oxygen vacancy", "method": "Plane-wave PAW DFT in VASP 6.6.1, with the potentials In_d, Ga_d_GW, Zn, O and H, at 450 eV, in a periodic amorphous cell of about 72 metal atoms, made self-consistent at the one k-point (¼, ¼, ¼). Each run begins with a rough one in PBEsol, which in a charged cell gives a BRMIX warning, as it starts from neutral atoms. Every run is a single point at a structure that r²SCAN relaxed in our DFT code, in a cell that a learned potential had quenched. A defect's structure is a minimum from a search about one site. It needn't be the lowest there, nor its charge the stable one. The cell has one defect for about 100 O, and a uniform background cancels any charge. Its O are matched to the perfect film's by the least movement, which also names any vacant site, and a distance from the defect is from the nearest of that site and its H. The O K edge is the absorption of X-rays by one O's 1s electron, in the dipole approximation, as the mean of three polarisations. The cell is made self-consistent, without spin, with a whole 1s electron or half of one taken from that O and from the cell, in the meta-GGA r²SCAN or LAK. With that density held, the empty levels are found at four special k-points. A line's energy is its level, plus the cost in total energy of the whole hole in the same functional, plus one constant for each method, which puts crystalline ZnO's highest peak at 537.6 eV, the median of seven published spectra, which span 1.1 eV. Lines are Gaussians, 1 eV wide at half height, and there are no vibrations or excitations of a second electron. Everything is for 528 to 548 eV. The edge is where the cross-section first reaches 0.25 Mb, the mean energy is weighted by it, and a peak is a maximum that stands out by 3% of the highest. An initial-state shift is the depth of r²SCAN's 1s level with no hole, less the mean in the perfect cell. For that, the levels of the half of the atoms that lie furthest from the defect are aligned with the perfect cell's. The O is the hydroxyl's, or at a vacancy the one within 4 Å whose level the vacancy changes most, up or down. It's compared with the O at the same site of the perfect film. A film's spectrum would be the mean over all its O. The initial-state shifts aren't corrected for the charged defect's periodic images or background. In, Ga and Zn count as bonded to O within 2.65, 2.35 and 2.5 Å, and to H within 2.45, 2.2 and 2.25, and H to O within 1.3.", "film's_making": "The film is modelled by 8 cubic, periodic and stoichiometric cells of 168 atoms, with no surface and no hydrogen of their own. A learned potential cooled each from a melt, at 10 K/ps from 1,900 to 700 K, at no pressure. r²SCAN relaxed the cells to zero pressure, though a cube keeps a shear stress of about 1 GPa, and aged them: it put a vacancy (neutral, and +2) or a proton at each O, or a hydride beside each metal atom, relaxed, undid that and relaxed again, and kept any form that was over 0.04 eV lower with no O–O or metal–metal bond. A wider search can still find lower ones. A sputtered or ALD film isn't made so, and its structure may differ.", "known_errors": "At three sites in r²SCAN with a whole hole, a 3×3×3 mesh in place of the four k-points changed the cross-section by 1% on average, and moved the edge and peaks by at most 0.1 eV, though a faint peak can come or go. No larger cell was tried, and no second code has repeated a spectrum.", "lab_check": "Six measured peaks of crystalline β-Ga₂O₃, In₂O₃ and Mg(OH)₂ were compared with our nearest ones. On the scale that we had fixed beforehand, from the highest peaks of ZnO and MgO, r²SCAN's with a whole hole were 1.0 eV off on average, or 30% of the peaks' spacing, which misses our bar of 15%. That matched different peaks of MgO, so after seeing the spectra we set the scale here on ZnO alone. On it the miss is 0.5 eV (15%) with a whole hole in either functional, which is no fresh test. Half a hole does as well on the oxides, but gives no separate first peak in the hydroxide. The heights weren't checked, and we found no measured spectrum of a film like these or of a defect.", "series": "O K edges: oxygen vacancies in amorphous In–Ga–Zn oxide (In:Ga:Zn = 3:1:1)", "cell": {"name": "cell 5, site 99", "atoms_with_no_defect": "In42 Ga14 Zn14 O98", "side_Å": 13.07, "film's_density_g/cm³": 6.27}, "charge": "+2", "metals_about_the_vacant_site_in_the_perfect_film": "In3", "atoms_within_4_Å_of_the_defect_or_described_below,_by_their_numbers_in_this_cell,_xyz_in_Å": "the vacant site: 0.00 0.00 0.00; O 120: -0.95 -1.02 -1.74; In 9: 0.95 -1.60 1.59; In 16: 1.10 -0.93 -2.09; O 122: 1.80 -1.81 -0.38; O 145: 1.62 2.08 0.73; O 155: -0.78 -0.81 2.75; O 77: -1.54 2.43 -0.82; O 143: 1.91 0.94 -2.13; In 34: -1.95 0.78 -2.18; Zn 61: -1.24 -2.73 -0.57; In 5: -0.32 3.03 0.84; Zn 64: 2.94 1.39 -0.61; O 96: -0.27 1.97 2.71; O 160: 2.02 -0.23 2.72; Ga 49: 1.57 1.56 2.60; O 81: -0.47 -3.17 1.26; Zn 57: -2.23 0.63 2.65; O 136: -2.89 -2.36 0.31; O 137: -3.41 1.18 1.18", "O": "atom 122", "is": "the most changed O within 4 Å", "neighbours_(and_how_many_O_each_metal_has)": "In at 2.04 Å (4 O), In at 2.12 Å (5 O), In at 2.15 Å (5 O)", "from_the_defect_Å": 2.58, "in_the_perfect_film": "In at 2.05 Å (5 O), In at 2.06 Å (5 O), In at 2.28 Å (6 O)", "moved_from_there_Å": 0.26, "initial-state_shift_in_r²SCAN_eV": 0.39, "of_which_the_change_from_the_perfect_film_eV": 0.62, "absorption_in_the_perfect_film": {"cross-section_in_Mb_at_every_0.5_eV_from_528_eV": {"r²SCAN, whole hole": "0.00 0.00 0.00 0.00 0.02 0.08 0.21 0.43 0.68 0.85 0.95 0.94 0.83 0.76 0.69 0.59 0.55 0.58 0.58 0.60 0.62 0.54 0.43 0.37 0.37 0.38 0.37 0.35 0.33 0.33 0.34 0.36 0.36 0.35 0.36 0.40 0.47 0.53 0.57 0.56 0.50", "r²SCAN, half a hole": "0.00 0.00 0.00 0.02 0.05 0.13 0.26 0.46 0.66 0.81 0.99 1.07 1.03 0.95 0.83 0.72 0.71 0.75 0.74 0.77 0.75 0.65 0.53 0.50 0.49 0.47 0.44 0.41 0.38 0.38 0.40 0.40 0.38 0.37 0.40 0.45 0.50 0.56 0.61 0.59 0.54", "LAK, whole hole": "0.00 0.00 0.00 0.01 0.03 0.10 0.23 0.44 0.67 0.85 0.96 0.95 0.85 0.77 0.68 0.57 0.52 0.53 0.53 0.56 0.57 0.51 0.42 0.36 0.36 0.36 0.35 0.33 0.33 0.33 0.34 0.36 0.37 0.36 0.36 0.41 0.49 0.54 0.56 0.53 0.47"}, "peaks_in_eV_(and_Mb)": {"r²SCAN, whole hole": "533.2 (0.97), 537.8 (0.62), 547.2 (0.58)", "r²SCAN, half a hole": "533.4 (1.07), 537.6 (0.77), 547.1 (0.61)", "LAK, whole hole": "533.2 (0.97), 537.8 (0.57), 547.0 (0.56)"}, "edge_eV": {"r²SCAN, whole hole": 531.1, "r²SCAN, half a hole": 530.97, "LAK, whole hole": 531.06}, "mean_energy_eV": {"r²SCAN, whole hole": 538.44, "r²SCAN, half a hole": 538.37, "LAK, whole hole": 538.41}}, "absorption_with_the_defect": {"cross-section_in_Mb_at_every_0.5_eV_from_528_eV": {"r²SCAN, whole hole": "0.00 0.00 0.00 0.00 0.01 0.03 0.13 0.42 0.92 1.21 1.00 0.73 0.61 0.57 0.58 0.61 0.63 0.68 0.73 0.64 0.53 0.50 0.47 0.42 0.37 0.37 0.40 0.38 0.37 0.37 0.34 0.30 0.30 0.34 0.36 0.37 0.39 0.46 0.53 0.53 0.52", "r²SCAN, half a hole": "0.00 0.00 0.00 0.00 0.02 0.07 0.19 0.41 0.82 1.15 1.13 0.97 0.80 0.70 0.70 0.71 0.78 0.88 0.87 0.76 0.69 0.65 0.59 0.51 0.49 0.51 0.48 0.46 0.47 0.43 0.38 0.36 0.37 0.38 0.37 0.38 0.44 0.52 0.54 0.55 0.55", "LAK, whole hole": "0.00 0.00 0.00 0.00 0.01 0.04 0.17 0.52 1.00 1.15 0.91 0.69 0.62 0.59 0.59 0.61 0.62 0.65 0.68 0.59 0.49 0.46 0.44 0.40 0.36 0.36 0.37 0.37 0.37 0.37 0.34 0.30 0.31 0.35 0.37 0.38 0.40 0.46 0.52 0.51 0.51"}, "peaks_in_eV_(and_Mb)": {"r²SCAN, whole hole": "532.5 (1.21), 536.9 (0.73)", "r²SCAN, half a hole": "532.7 (1.18), 536.7 (0.90)", "LAK, whole hole": "532.4 (1.17), 536.9 (0.68)"}, "edge_eV": {"r²SCAN, whole hole": 531.26, "r²SCAN, half a hole": 531.17, "LAK, whole hole": 531.16}, "mean_energy_eV": {"r²SCAN, whole hole": 538.31, "r²SCAN, half a hole": 538.29, "LAK, whole hole": 538.27}}, "change_from_the_perfect_film_eV": {"edge": {"r²SCAN, whole hole": 0.16, "r²SCAN, half a hole": 0.2, "LAK, whole hole": 0.1}, "mean energy": {"r²SCAN, whole hole": -0.12, "r²SCAN, half a hole": -0.08, "LAK, whole hole": -0.14}}, "run_times": ["r²SCAN ground state, with core levels and field gradients, in VASP, 2 runs (167 to 168 atoms): 629 to 1,169 s each on 16 vCPUs (AMD EPYC, Intel Xeon).", "r²SCAN single point with a core hole, and its absorption at that density, in VASP, 2 runs (167 to 168 atoms): 2,168 to 2,374 s each on 16 vCPUs (AMD EPYC).", "r²SCAN single point with half a core hole, and its absorption at that density, in VASP, 2 runs (167 to 168 atoms): 2,601 to 3,057 s each on 16 vCPUs (AMD EPYC).", "LAK single point with a core hole, and its absorption at that density, in VASP, 2 runs (167 to 168 atoms): 2,785 to 3,497 s each on 16 vCPUs (AMD EPYC).", "LAK ground state, with core levels and field gradients, in VASP, 2 runs (167 to 168 atoms): 1,012 to 1,102 s each on 16 vCPUs (AMD EPYC)."]}